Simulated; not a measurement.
{"material": "amorphous SiO₂/largely crystalline HfO₂ with an oxide layer of 75% Sn and 25% Ce", "family": "dipole layers between amorphous silica and largely crystalline hafnia", "design": {"dopant": "Sn", "codopant": "Ce", "share": 25}, "added_cations_1e14_per_cm2": {"Ce": 1.81, "Sn": 5.44}, "method": "Learned potentials made this structure. NEP89 quenched the two films, and PET-MAD relaxed them, and then, with every mass set to 25 u, melted the middle of the stack at 5000 K, held it at 3200 K for 4.5 ps, cooled it to 1400 K in 9 ps and then to 100 K, and relaxed it. r²SCAN at 500 eV (PAW, Γ point, dipole correction) then relaxed it for up to 12 steps, towards 0.12 eV/Å. Atoms tagged 0 stayed where the potentials put them, and those tagged 2 moved as one body. The undoped stacks' and crystalline oxides' values were calculated beforehand in the DFT code, with the same PAW files. A threshold shift is the vacuum step of a blank, which is the same stack with a layer of HfO₂, less this stack's.", "check_against_measurements": "This method missed its check: for six elements, differences between mean shifts were 0.32 V off, where 0.25 was allowed and predicting no change gives 0.44. That supports a large change's direction, and not its size. The other quantities are unchecked. No measured shift was compared for Ce. No measured shift was compared for Sn.", "limits": "There is no silicon channel, gate metal or fixed charge, and the layer was put at the interface by hand. The potentials have no explicit long-range electrostatics. PET-MAD's energies favour large dipoles more than r²SCAN's do, so it probably exaggerates differences between layers. The slab's free faces can set its gap. The melt's height is fixed by an assumed volume for each oxide, which the added thickness mostly repeats.", "note": "This is one small glass. Its step scatters from glass to glass by 0.6 to 1.2 V, depending on the layer, so only the mean of many is a prediction. A state's shares are as the DFT code divides it among the atoms, and another division would give other shares.", "zero_of_the_shifts": "The blank only adds HfO₂ to HfO₂, which should shift nothing, yet its vacuum step lies 0.26 ± 0.05 V from that of the stack with no layer, for an unknown cause. So the zero of these shifts is unsure by about that much, and those from the blank were mostly more negative than the measured ones. This layer's mean shift is negative from the blank and positive from the stack with no layer, so the calculation doesn't show which way it moves a threshold.", "threshold_shift_of_all_cells_V": {"mean": -0.17, "standard_error": 0.061, "cells": 120, "mean_from_the_stack_with_no_layer": 0.108}, "r2SCAN": {"vacuum_step_hafnia_less_silica_eV": -1.709, "slab_gap_eV": 1.785, "highest_filled_state_shares": {"Si": 0.0, "O": 0.92, "Hf": 0.01, "Sn": 0.01, "Ce": 0.04}, "lowest_empty_state_shares": {"Si": 0.0, "O": 0.04, "Hf": 0.0, "Sn": 0.0, "Ce": 0.96}, "threshold_shift_V": -0.208, "largest_force_left_eV_per_angstrom": 0.994, "dopants": {"Ce": {"effective_coordination_number": 3.7, "oxygen_bond_angstrom": 2.16, "share_of_its_oxygens_on_Si": 0.12, "share_of_its_oxygens_on_Hf": 0.5}, "Sn": {"effective_coordination_number": 4.88, "oxygen_bond_angstrom": 2.017, "share_of_its_oxygens_on_Si": 0.12, "share_of_its_oxygens_on_Hf": 0.75}}, "Si_O_Si_bridges": 45, "oxygens_on_one_Si": 6, "O_O_bonds": 0}, "structure_from_the_learned_potentials": {"cell_angstrom": [10.5, 10.5, 29.0], "elements": "Si Si O O Si O Si O O O O O Si O O O Si O O O O Si O O Si O O O O O Si O O O O O O Si O O Si O O O Si O O O O O O Si O Si O O O Si O Si Si O Si Si Si Si Si O Si O Si O O O O Hf O Hf O O Hf O O Hf Hf Hf O Hf Hf O Hf O O O O O O O O Hf Hf O O O Hf Hf O Hf O O O O O Hf O O Hf Hf O O O Hf O O O O O Hf O O O Hf Hf O O O O Hf Hf Hf O O O O O O O O O O O O O Sn O O O O Sn Sn Sn Sn O Ce Ce Sn O O", "tags": "111011001010100101001111001110011000111011100111001000000111101000000110222122221111121121111222212122212212221121122211112111211122212211212121111111111111111111111111", "positions_angstrom": [[10.15, 7.762, 11.23], [1.689, 6.299, 9.898], [0.519, 6.418, 10.99], [8.092, 8.083, 7.601], [0.45, 3.38, 8.85], [5.223, 9.842, 13.011], [3.524, 4.917, 7.626], [3.116, 3.634, 6.682], [0.691, 8.936, 11.531], [4.098, 6.416, 5.134], [4.62, 3.926, 11.309], [0.769, 2.7, 5.705], [1.422, 10.347, 11.496], [2.774, 8.664, 6.104], [2.64, 6.227, 7.267], [7.643, 1.204, 9.528], [5.498, 5.743, 5.766], [1.107, 4.946, 8.991], [1.29, 6.825, 5.178], [4.812, 10.078, 5.698], [3.918, 8.929, 10.815], [4.286, 5.221, 10.388], [6.908, 7.022, 16.644], [6.076, 1.751, 11.575], [6.309, 0.128, 5.892], [5.06, 5.32, 7.273], [7.289, 8.757, 14.197], [9.344, 7.86, 9.801], [3.638, 4.442, 9.119], [6.863, 2.955, 7.336], [2.055, 2.389, 6.661], [5.207, 2.104, 9.172], [1.964, 10.45, 9.973], [10.346, 6.828, 7.52], [1.585, 2.335, 8.22], [8.13, 5.674, 8.614], [0.409, 0.984, 11.885], [7.529, 1.127, 11.154], [6.888, 3.758, 10.007], [6.619, 6.899, 5.71], [10.18, 2.421, 11.852], [0.049, 3.07, 10.382], [7.087, 0.993, 14.088], [3.594, 10.123, 8.133], [2.75, 7.057, 5.873], [7.878, 5.831, 11.268], [5.637, 6.013, 9.944], [7.563, 10.165, 11.886], [6.418, 1.572, 5.133], [9.166, 7.465, 5.279], [8.604, 2.118, 11.795], [3.431, 10.082, 6.527], [10.021, 4.987, 5.768], [7.791, 7.989, 5.993], [2.642, 0.963, 6.163], [6.151, 4.342, 5.159], [6.517, 0.387, 7.478], [3.831, 9.227, 12.474], [2.662, 10.373, 12.543], [2.955, 9.26, 9.482], [5.603, 2.887, 10.56], [9.66, 3.036, 7.688], [7.159, 5.347, 9.932], [9.029, 7.041, 8.44], [10.364, 6.546, 5.909], [6.956, 3.012, 5.702], [6.589, 1.735, 8.363], [8.534, 3.008, 5.306], [9.867, 3.431, 6.114], [10.479, 3.014, 13.315], [6.782, 10.108, 13.354], [7.341, 9.453, 5.44], [5.943, 7.446, 23.861], [8.335, 9.195, 21.853], [3.135, 0.446, 23.808], [5.594, 7.62, 18.155], [5.614, 2.196, 22.05], [9.752, 0.442, 22.339], [5.942, 0.447, 23.861], [3.086, 9.197, 21.851], [0.485, 0.506, 18.255], [6.023, 1.213, 16.644], [4.133, 2.214, 18.224], [2.829, 2.236, 19.784], [7.562, 6.865, 12.922], [7.087, 9.195, 23.438], [0.912, 0.912, 16.288], [8.247, 2.044, 19.774], [4.501, 7.446, 22.334], [6.976, 9.276, 17.807], [2.967, 9.216, 19.666], [1.431, 2.331, 18.352], [3.438, 5.105, 17.929], [5.614, 5.695, 22.049], [3.085, 2.197, 21.852], [0.693, 0.443, 23.864], [3.085, 5.699, 21.852], [1.774, 0.402, 19.872], [8.383, 3.947, 23.813], [7.993, 5.892, 19.785], [1.839, 5.693, 23.439], [5.942, 3.947, 23.862], [0.364, 9.195, 22.051], [0.99, 5.698, 18.325], [7.088, 5.695, 23.439], [1.838, 2.194, 23.439], [3.051, 4.959, 14.875], [7.088, 2.195, 23.439], [0.693, 3.944, 23.867], [3.134, 3.946, 23.807], [6.16, 5.64, 18.9], [4.196, 7.374, 19.999], [8.335, 2.197, 21.854], [2.647, 5.727, 19.769], [1.686, 7.574, 19.77], [3.135, 7.446, 23.81], [9.751, 7.444, 22.339], [4.502, 3.947, 22.335], [1.715, 9.297, 17.908], [8.798, 5.041, 18.121], [4.186, 4.006, 20.209], [0.422, 7.698, 18.039], [0.363, 5.694, 22.052], [4.266, 0.524, 20.231], [1.592, 7.217, 16.307], [9.465, 7.346, 19.989], [0.362, 2.194, 22.054], [0.107, 3.834, 18.57], [9.242, 3.92, 20.237], [1.577, 4.006, 20.121], [0.695, 7.444, 23.864], [1.84, 9.193, 23.438], [9.751, 3.944, 22.34], [9.641, 9.332, 18.17], [8.384, 7.446, 23.813], [8.384, 0.444, 23.811], [4.446, 9.393, 18.26], [8.253, 9.238, 19.651], [4.502, 0.447, 22.336], [5.543, 0.649, 18.439], [5.613, 9.197, 22.048], [9.566, 0.416, 20.22], [8.335, 5.698, 21.854], [6.582, 2.726, 19.024], [5.504, 3.656, 14.027], [9.417, 7.214, 16.551], [8.311, 3.298, 15.659], [6.973, 7.686, 19.817], [3.376, 8.111, 13.607], [5.58, 6.65, 12.894], [2.121, 7.815, 9.237], [3.01, 6.059, 10.852], [6.057, 4.303, 16.52], [1.963, 5.24, 16.432], [9.272, 7.746, 12.544], [4.398, 7.355, 16.414], [0.424, 3.982, 16.46], [9.443, 2.064, 18.161], [5.174, 3.986, 18.338], [8.146, 8.77, 16.158], [6.473, 2.502, 15.259], [8.058, 5.333, 16.319], [7.037, 0.361, 19.819], [10.005, 1.879, 15.223], [5.011, 5.624, 14.598], [2.994, 8.594, 15.629], [7.655, 5.679, 14.428], [9.021, 10.488, 15.706]]}, "structure_after_r2SCAN": {"cell_angstrom": [10.5, 10.5, 29.0], "elements": "Si Si O O Si O Si O O O O O Si O O O Si O O O O Si O O Si O O O O O Si O O O O O O Si O O Si O O O Si O O O O O O Si O Si O O O Si O Si Si O Si Si Si Si Si O Si O Si O O O O Hf O Hf O O Hf O O Hf Hf Hf O Hf Hf O Hf O O O O O O O O Hf Hf O O O Hf Hf O Hf O O O O O Hf O O Hf Hf O O O Hf O O O O O Hf O O O Hf Hf O O O O Hf Hf Hf O O O O O O O O O O O O O Sn O O O O Sn Sn Sn Sn O Ce Ce Sn O O", "tags": "111011001010100101001111001110011000111011100111001000000111101000000110222122221111121121111222212122212212221121122211112111211122212211212121111111111111111111111111", "positions_angstrom": [[10.06, 7.72, 11.278], [1.647, 6.308, 9.9], [0.509, 6.43, 11.029], [8.092, 8.083, 7.601], [0.439, 3.406, 8.774], [5.078, 9.854, 12.976], [3.524, 4.917, 7.626], [3.116, 3.634, 6.682], [0.549, 8.952, 11.611], [4.098, 6.416, 5.134], [4.632, 3.995, 11.308], [0.769, 2.7, 5.705], [1.278, 10.352, 11.414], [2.774, 8.664, 6.104], [2.64, 6.227, 7.267], [7.645, 1.219, 9.531], [5.498, 5.743, 5.766], [1.093, 4.957, 8.991], [1.29, 6.825, 5.178], [4.812, 10.078, 5.698], [3.79, 8.975, 10.804], [4.283, 5.287, 10.353], [6.654, 6.741, 16.482], [6.013, 1.74, 11.532], [6.309, 0.128, 5.892], [5.06, 5.32, 7.273], [7.06, 8.61, 14.064], [9.328, 7.843, 9.814], [3.632, 4.445, 9.126], [6.863, 2.955, 7.336], [2.055, 2.389, 6.661], [5.18, 2.094, 9.149], [1.785, 10.381, 9.879], [10.346, 6.828, 7.52], [1.585, 2.335, 8.22], [8.13, 5.674, 8.614], [0.262, 1.013, 11.748], [7.454, 1.095, 11.135], [6.845, 3.749, 9.975], [6.619, 6.899, 5.71], [10.084, 2.474, 11.676], [-0.117, 3.098, 10.243], [7.132, 0.8, 14.041], [3.594, 10.123, 8.133], [2.75, 7.057, 5.873], [7.832, 5.784, 11.201], [5.623, 6.039, 9.837], [7.431, 10.096, 11.792], [6.418, 1.572, 5.133], [9.166, 7.465, 5.279], [8.521, 2.063, 11.866], [3.431, 10.082, 6.527], [10.021, 4.987, 5.768], [7.791, 7.989, 5.993], [2.642, 0.963, 6.163], [6.151, 4.342, 5.159], [6.517, 0.387, 7.478], [3.655, 9.338, 12.425], [2.536, 10.519, 12.424], [2.87, 9.259, 9.432], [5.557, 2.896, 10.524], [9.66, 3.036, 7.688], [7.12, 5.335, 9.856], [9.029, 7.041, 8.44], [10.364, 6.546, 5.909], [6.956, 3.012, 5.702], [6.589, 1.735, 8.363], [8.534, 3.008, 5.306], [9.867, 3.431, 6.114], [10.463, 3.168, 13.06], [6.656, 9.999, 13.249], [7.341, 9.453, 5.44], [5.465, 7.062, 23.475], [7.858, 8.811, 21.468], [2.658, 0.061, 23.422], [5.25, 7.252, 17.87], [5.136, 1.812, 21.664], [9.274, 0.058, 21.953], [5.465, 0.062, 23.475], [2.608, 8.813, 21.465], [0.061, 0.176, 17.318], [5.553, 0.718, 16.234], [3.72, 1.838, 17.867], [2.336, 1.794, 19.331], [7.327, 6.786, 12.794], [6.609, 8.811, 23.052], [0.653, 0.876, 15.544], [7.858, 1.643, 19.399], [4.023, 7.062, 21.948], [6.668, 9.006, 17.504], [2.606, 8.865, 19.309], [1.027, 1.975, 17.814], [3.044, 4.707, 17.517], [5.136, 5.311, 21.663], [2.607, 1.813, 21.466], [0.216, 0.058, 23.478], [2.607, 5.315, 21.466], [1.334, -0.108, 19.074], [7.906, 3.563, 23.427], [7.606, 5.546, 19.437], [1.361, 5.309, 23.053], [5.465, 3.563, 23.477], [-0.114, 8.81, 21.665], [0.62, 5.313, 17.881], [6.61, 5.311, 23.053], [1.36, 1.809, 23.053], [2.714, 4.505, 14.43], [6.61, 1.811, 23.053], [0.215, 3.56, 23.481], [2.656, 3.562, 23.421], [5.76, 5.257, 18.571], [3.77, 6.965, 19.635], [7.857, 1.813, 21.469], [2.227, 5.329, 19.363], [1.317, 7.29, 19.139], [2.657, 7.062, 23.424], [9.273, 7.059, 21.953], [4.024, 3.563, 21.949], [1.444, 8.897, 16.856], [8.468, 4.781, 17.753], [3.716, 3.656, 19.805], [0.125, 7.273, 17.431], [-0.115, 5.31, 21.666], [3.781, 0.139, 19.845], [1.259, 6.66, 15.732], [9.031, 6.98, 19.755], [-0.115, 1.81, 21.668], [-0.322, 3.45, 18.158], [8.808, 3.534, 19.825], [1.132, 3.597, 19.671], [0.217, 7.059, 23.478], [1.362, 8.808, 23.052], [9.273, 3.559, 21.954], [9.439, 8.863, 17.898], [7.906, 7.062, 23.428], [7.906, 0.06, 23.426], [4.064, 9.005, 17.882], [7.931, 8.878, 19.331], [4.025, 0.063, 21.95], [5.164, 0.298, 18.117], [5.135, 8.812, 21.662], [9.098, 0.044, 19.892], [7.857, 5.314, 21.468], [6.176, 2.302, 18.587], [5.16, 3.069, 13.74], [9.105, 6.892, 16.022], [7.967, 3.075, 15.39], [6.571, 7.35, 19.461], [3.06, 8.268, 13.56], [5.352, 6.566, 12.592], [2.066, 7.803, 9.215], [2.987, 6.078, 10.84], [5.648, 3.966, 16.186], [1.648, 4.702, 15.996], [9.108, 7.664, 12.543], [4.102, 6.998, 16.047], [-0.02, 3.664, 16.014], [9.064, 1.665, 17.77], [4.767, 3.616, 17.998], [7.883, 8.504, 15.974], [6.162, 2.191, 15.143], [7.651, 5.046, 15.99], [6.611, -0.014, 19.503], [9.63, 1.801, 14.608], [4.672, 5.066, 13.939], [2.603, 8.091, 15.432], [7.201, 5.389, 14.111], [9.035, 10.089, 15.707]]}, "run_times": ["melt and quench of 2 cells with the learned potential PET-MAD, 64 runs (168 atoms): 2,030 to 7,468 s each on 4 vCPUs (AMD EPYC, Intel Xeon).", "r²SCAN relaxation, 128 runs (168 atoms): 374 to 7,427 s each on 16 vCPUs (AMD EPYC, Intel Xeon).", "HSE06 single point, 3 runs (168 atoms): 549 to 1,929 s each on 16 vCPUs (AMD EPYC, Intel Xeon)."]}